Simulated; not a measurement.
{"material": "amorphous SiO₂/largely crystalline HfO₂ with an oxide layer of 75% Sr and 25% Ca", "family": "dipole layers between amorphous silica and largely crystalline hafnia", "design": {"dopant": "Sr", "codopant": "Ca", "share": 25}, "added_cations_1e14_per_cm2": {"Ca": 1.81, "Sr": 5.44}, "method": "Learned potentials made this structure. NEP89 quenched the two films, and PET-MAD relaxed them, and then, with every mass set to 25 u, melted the middle of the stack at 5000 K, held it at 3200 K for 4.5 ps, cooled it to 1400 K in 9 ps and then to 100 K, and relaxed it. r²SCAN at 500 eV (PAW, Γ point, dipole correction) then relaxed it for up to 12 steps, towards 0.12 eV/Å. Atoms tagged 0 stayed where the potentials put them, and those tagged 2 moved as one body. The undoped stacks' and crystalline oxides' values were calculated beforehand in the DFT code, with the same PAW files. A threshold shift is the vacuum step of a blank, which is the same stack with a layer of HfO₂, less this stack's.", "check_against_measurements": "This method missed its check: for six elements, differences between mean shifts were 0.32 V off, where 0.25 was allowed and predicting no change gives 0.44. That supports a large change's direction, and not its size. The other quantities are unchecked. No measured shift was compared for Ca. Measured with Sr alone, in other stacks: the most negative of five caps of unknown dose (Kirsch et al., Applied Physics Letters, 2008), whose shifts were 0.25 to 0.6 V in size (Sivasubramani et al., VLSI Symposium 2007).", "limits": "There is no silicon channel, gate metal or fixed charge, and the layer was put at the interface by hand. The potentials have no explicit long-range electrostatics. PET-MAD's energies favour large dipoles more than r²SCAN's do, so it probably exaggerates differences between layers. The slab's free faces can set its gap. The melt's height is fixed by an assumed volume for each oxide, which the added thickness mostly repeats.", "note": "This is one small glass. Its step scatters from glass to glass by 0.6 to 1.2 V, depending on the layer, so only the mean of many is a prediction. A state's shares are as the DFT code divides it among the atoms, and another division would give other shares.", "zero_of_the_shifts": "The blank only adds HfO₂ to HfO₂, which should shift nothing, yet its vacuum step lies 0.26 ± 0.05 V from that of the stack with no layer, for an unknown cause. So the zero of these shifts is unsure by about that much, and those from the blank were mostly more negative than the measured ones.", "threshold_shift_of_all_cells_V": {"mean": -1.085, "standard_error": 0.088, "cells": 127, "mean_from_the_stack_with_no_layer": -0.816}, "r2SCAN": {"vacuum_step_hafnia_less_silica_eV": 0.535, "slab_gap_eV": 3.524, "highest_filled_state_shares": {"O": 0.94, "Si": 0.01, "Hf": 0.03, "Ca": 0.01, "Sr": 0.01}, "lowest_empty_state_shares": {"O": 0.68, "Si": 0.19, "Hf": 0.01, "Ca": 0.01, "Sr": 0.11}, "threshold_shift_V": -1.551, "largest_force_left_eV_per_angstrom": 0.114, "dopants": {"Ca": {"effective_coordination_number": 4.44, "oxygen_bond_angstrom": 2.27, "share_of_its_oxygens_on_Si": 0.78, "share_of_its_oxygens_on_Hf": 0.22}, "Sr": {"effective_coordination_number": 4.72, "oxygen_bond_angstrom": 2.503, "share_of_its_oxygens_on_Si": 0.71, "share_of_its_oxygens_on_Hf": 0.5}}, "Si_O_Si_bridges": 40, "oxygens_on_one_Si": 16, "O_O_bonds": 0}, "structure_from_the_learned_potentials": {"cell_angstrom": [10.5, 10.5, 29.0], "elements": "O Si O O O Si Si Si Si O O Si O O O O Si O O O O O O Si O Si O O O O O Si O O O O Si O O Si O O Si O Si Si O O O Si Si Si Si O Si Si O Si O O O Si Si O O O O O O O O O O Hf O O O Hf Hf Hf O O O Hf O O O O Hf Hf Hf Hf O Hf Hf O O O O O Hf Hf O O O Hf Hf Hf O O O O O O O Hf O O O O O O O Hf O O Hf Hf Hf O O Hf O O O O Hf O O O O O O Hf Ca Sr O Sr Ca Sr Sr O O O O Sr O O O Sr", "tags": "1001110111111100000110001101011101111010101110000101000111010000011100012222111221212111111121221122212122212222111211122112121221112211221122121111111111111111", "positions_angstrom": [[5.686, 10.092, 12.09], [4.524, 10.298, 5.862], [1.972, 4.996, 6.408], [3.356, 0.145, 9.744], [3.236, 3.242, 10.787], [2.31, 2.707, 14.316], [3.104, 3.962, 6.979], [6.879, 3.806, 12.394], [5.949, 8.814, 11.162], [1.135, 8.455, 10.183], [8.183, 6.625, 12.634], [0.117, 8.171, 15.626], [1.048, 9.948, 12.491], [5.794, 4.997, 12.528], [4.598, 0.019, 7.5], [3.506, 0.895, 5.199], [0.924, 6.164, 6.874], [7.426, 4.479, 6.256], [9.435, 8.549, 8.572], [7.155, 3.452, 10.732], [5.281, 7.638, 12.132], [1.912, 10.171, 6.804], [0.801, 6.593, 8.443], [9.848, 1.529, 6.207], [9.681, 6.863, 10.547], [8.163, 6.99, 11.092], [3.828, 8.836, 5.638], [7.507, 8.452, 10.907], [4.62, 3.964, 6.312], [1.713, 3.616, 13.048], [3.793, 2.218, 13.763], [0.035, 7.663, 9.386], [3.237, 8.404, 8.157], [2.29, 3.527, 15.656], [3.462, 6.21, 13.29], [1.602, 4.93, 10.693], [1.652, 10.248, 13.955], [7.57, 10.186, 7.456], [6.113, 2.386, 12.791], [2.565, 8.672, 6.683], [5.745, 0.629, 14.76], [9.697, 3.078, 6.613], [5.33, 2.141, 14.265], [4.125, 5.804, 10.674], [4.631, 6.113, 12.228], [2.15, 1.126, 6.082], [9.974, 0.565, 7.52], [9.91, 5.659, 6.49], [6.497, 2.114, 6.843], [3.116, 4.736, 10.03], [7.138, 0.727, 6.272], [8.212, 7.284, 14.166], [8.919, 4.444, 6.962], [8.658, 4.427, 8.58], [4.135, 9.626, 8.785], [7.313, 4.545, 9.486], [5.352, 8.988, 9.659], [1.67, 3.43, 11.458], [6.092, 4.233, 8.458], [9.941, 7.445, 14.266], [2.488, 2.455, 6.978], [8.942, 10.105, 8.338], [6.124, 3.7, 6.914], [1.508, 7.546, 6.2], [8.492, 1.073, 5.427], [7.239, 5.975, 10.201], [8.937, 0.301, 9.794], [8.261, 3.716, 13.139], [3.309, 4.565, 8.444], [6.03, 0.002, 5.326], [0.724, 1.404, 5.35], [1.477, 1.327, 14.308], [3.653, 2.741, 21.983], [5.403, 3.857, 22.264], [0.156, 5.267, 21.782], [5.396, 5.228, 23.733], [0.192, 4.181, 18.105], [7.06, 0.142, 19.73], [7.292, 5.368, 19.611], [7.156, 1.274, 23.374], [7.154, 0.018, 21.792], [8.333, 2.187, 16.598], [1.902, 10.478, 23.746], [5.341, 8.356, 17.966], [7.15, 7.991, 21.974], [5.404, 9.257, 20.039], [1.906, 1.436, 19.967], [8.862, 9.339, 20.135], [1.829, 8.127, 18.44], [3.635, 0.323, 19.559], [0.148, 5.493, 19.664], [1.916, 2.823, 18.372], [3.641, 5.268, 21.782], [9.104, 2.87, 18.266], [8.906, 3.856, 22.267], [8.9, 5.231, 23.734], [3.413, 1.582, 17.966], [7.512, 4.262, 17.978], [8.908, 10.478, 23.744], [5.403, 10.479, 23.747], [5.4, 9.109, 22.274], [3.545, 5.408, 19.616], [3.65, 0.017, 21.79], [8.892, 6.588, 19.985], [0.155, 2.741, 21.985], [3.646, 6.519, 23.368], [1.904, 3.858, 22.27], [0.182, 0.309, 19.648], [0.155, 0.019, 21.786], [0.149, 7.993, 21.978], [5.407, 2.421, 23.793], [1.896, 7.672, 23.797], [8.944, 4.061, 20.136], [7.153, 9.629, 17.97], [0.204, 9.405, 18.27], [3.654, 1.272, 23.374], [8.722, 1.337, 19.56], [5.189, 8.406, 15.946], [0.064, 6.937, 18.276], [1.906, 2.421, 23.801], [5.401, 7.669, 23.796], [9.244, 8.358, 16.478], [0.272, 1.634, 18.056], [7.148, 6.522, 23.363], [3.95, 6.875, 18.229], [7.146, 5.267, 21.778], [5.222, 9.287, 14.187], [8.901, 9.109, 22.27], [0.155, 1.27, 23.374], [3.355, 4.315, 17.986], [6.895, 7.065, 18.502], [8.878, 8.064, 18.52], [7.157, 2.742, 21.98], [8.896, 7.671, 23.794], [3.19, 9.635, 14.038], [1.912, 4.092, 20.112], [1.899, 9.109, 22.271], [3.649, 7.992, 21.983], [0.587, 9.632, 15.056], [5.407, 4.556, 20.011], [1.9, 5.229, 23.744], [8.904, 2.422, 23.8], [1.922, 6.656, 19.858], [0.149, 6.523, 23.367], [7.826, 4.134, 15.488], [4.972, 1.528, 10.792], [1.912, 9.385, 20.132], [9.04, 1.643, 11.701], [1.196, 0.128, 10.324], [3.242, 5.761, 15.864], [5.38, 2.925, 17.733], [1.478, 7.529, 16.25], [5.506, 1.335, 19.575], [7.348, 8.701, 14.112], [0.671, 2.317, 10.958], [1.257, 7.385, 12.367], [3.532, 9.4, 18.108], [7.654, 6.24, 15.191], [5.719, 3.266, 15.307], [8.165, 10.449, 15.887]]}, "structure_after_r2SCAN": {"cell_angstrom": [10.5, 10.5, 29.0], "elements": "O Si O O O Si Si Si Si O O Si O O O O Si O O O O O O Si O Si O O O O O Si O O O O Si O O Si O O Si O Si Si O O O Si Si Si Si O Si Si O Si O O O Si Si O O O O O O O O O O Hf O O O Hf Hf Hf O O O Hf O O O O Hf Hf Hf Hf O Hf Hf O O O O O Hf Hf O O O Hf Hf Hf O O O O O O O Hf O O O O O O O Hf O O Hf Hf Hf O O Hf O O O O Hf O O O O O O Hf Ca Sr O Sr Ca Sr Sr O O O O Sr O O O Sr", "tags": "1001110111111100000110001101011101111010101110000101000111010000011100012222111221212111111121221122212122212222111211122112121221112211221122121111111111111111", "positions_angstrom": [[5.756, 10.175, 11.955], [4.524, 10.298, 5.862], [1.972, 4.996, 6.408], [3.374, 0.155, 9.739], [3.257, 3.28, 10.806], [2.234, 2.722, 14.311], [3.104, 3.962, 6.979], [6.868, 3.816, 12.338], [6.01, 8.861, 11.084], [1.17, 8.498, 10.123], [8.134, 6.64, 12.561], [0.171, 8.164, 15.437], [0.986, 10.032, 12.352], [5.849, 5.069, 12.463], [4.598, 0.019, 7.5], [3.506, 0.895, 5.199], [0.924, 6.164, 6.874], [7.426, 4.479, 6.256], [9.435, 8.549, 8.572], [7.142, 3.48, 10.69], [5.317, 7.702, 12.047], [1.912, 10.171, 6.804], [0.801, 6.593, 8.443], [9.848, 1.529, 6.207], [9.718, 6.881, 10.54], [8.184, 7.019, 11.033], [3.828, 8.836, 5.638], [7.558, 8.489, 10.815], [4.62, 3.964, 6.312], [1.721, 3.719, 13.072], [3.727, 2.26, 13.822], [0.055, 7.684, 9.378], [3.237, 8.404, 8.157], [2.14, 3.457, 15.7], [3.492, 6.256, 13.181], [1.638, 4.982, 10.699], [1.642, 10.307, 13.799], [7.57, 10.186, 7.456], [5.99, 2.461, 12.694], [2.565, 8.672, 6.683], [5.765, 0.728, 14.673], [9.697, 3.078, 6.613], [5.297, 2.228, 14.21], [4.186, 5.836, 10.598], [4.686, 6.17, 12.151], [2.15, 1.126, 6.082], [9.974, 0.565, 7.52], [9.91, 5.659, 6.49], [6.497, 2.114, 6.843], [3.141, 4.763, 10.033], [7.138, 0.727, 6.272], [8.229, 7.378, 14.058], [8.919, 4.444, 6.962], [8.658, 4.427, 8.58], [4.135, 9.626, 8.785], [7.316, 4.568, 9.472], [5.385, 8.986, 9.587], [1.686, 3.487, 11.483], [6.092, 4.233, 8.458], [9.967, 7.468, 14.07], [2.488, 2.455, 6.978], [8.942, 10.105, 8.338], [6.124, 3.7, 6.914], [1.508, 7.546, 6.2], [8.492, 1.073, 5.427], [7.259, 6.025, 10.118], [8.965, 0.316, 9.789], [8.251, 3.65, 13.07], [3.309, 4.565, 8.444], [6.03, 0.002, 5.326], [0.724, 1.404, 5.35], [1.367, 1.378, 14.147], [3.759, 2.764, 21.711], [5.509, 3.881, 21.992], [0.262, 5.291, 21.51], [5.502, 5.252, 23.461], [0.28, 4.236, 17.821], [7.164, 0.168, 19.473], [7.397, 5.397, 19.373], [7.262, 1.298, 23.102], [7.26, 0.041, 21.52], [8.449, 2.276, 16.298], [2.008, 10.501, 23.474], [5.441, 8.391, 17.761], [7.256, 8.015, 21.702], [5.514, 9.263, 19.765], [1.997, 1.467, 19.641], [8.967, 9.375, 19.865], [1.937, 8.165, 18.214], [3.716, 0.37, 19.288], [0.262, 5.513, 19.404], [2.022, 2.863, 17.996], [3.747, 5.292, 21.51], [9.222, 2.916, 17.992], [9.013, 3.879, 21.995], [9.006, 5.254, 23.462], [3.543, 1.612, 17.671], [7.625, 4.316, 17.722], [9.014, 10.502, 23.472], [5.51, 10.502, 23.475], [5.507, 9.132, 22.002], [3.642, 5.423, 19.373], [3.756, 0.04, 21.518], [9.001, 6.608, 19.738], [0.262, 2.764, 21.713], [3.753, 6.543, 23.096], [2.01, 3.882, 21.998], [0.282, 0.347, 19.363], [0.261, 0.042, 21.514], [0.255, 8.016, 21.706], [5.513, 2.444, 23.521], [2.002, 7.695, 23.525], [9.055, 4.082, 19.861], [7.244, 9.66, 17.702], [0.316, 9.451, 17.978], [3.761, 1.295, 23.102], [8.8, 1.365, 19.25], [5.216, 8.441, 15.721], [0.17, 6.984, 18.04], [2.012, 2.444, 23.529], [5.507, 7.692, 23.524], [9.293, 8.349, 16.26], [0.358, 1.665, 17.754], [7.254, 6.545, 23.091], [4.058, 6.904, 17.991], [7.252, 5.29, 21.506], [5.251, 9.395, 14.059], [9.007, 9.132, 21.998], [0.261, 1.293, 23.102], [3.499, 4.349, 17.726], [6.981, 7.097, 18.294], [8.957, 8.071, 18.3], [7.263, 2.765, 21.708], [9.003, 7.694, 23.522], [3.192, 9.743, 13.835], [2.018, 4.119, 19.814], [2.005, 9.132, 21.999], [3.755, 8.015, 21.711], [0.61, 9.648, 14.893], [5.514, 4.562, 19.744], [2.006, 5.252, 23.472], [9.011, 2.445, 23.528], [2.031, 6.686, 19.605], [0.255, 6.546, 23.095], [7.87, 4.26, 15.358], [5.053, 1.592, 10.63], [2.002, 9.42, 19.862], [9.154, 1.521, 11.868], [1.185, 0.19, 10.215], [3.337, 5.765, 15.71], [5.507, 2.973, 17.59], [1.55, 7.507, 15.968], [5.598, 1.343, 19.351], [7.428, 8.828, 13.945], [0.7, 2.364, 10.98], [1.335, 7.431, 12.319], [3.626, 9.43, 17.856], [7.632, 6.371, 15.093], [5.721, 3.415, 15.166], [8.353, 10.522, 15.713]]}, "run_times": ["melt and quench of 2 cells with the learned potential PET-MAD, 64 runs (160 atoms): 2,532 to 5,174 s each on 4 vCPUs (AMD EPYC, Intel Xeon).", "r²SCAN relaxation, 127 runs (160 atoms): 103 to 1,049 s each on 16 vCPUs (AMD EPYC, Intel Xeon).", "HSE06 single point, 4 runs (160 atoms): 415 to 643 s each on 16 vCPUs (AMD EPYC)."]}